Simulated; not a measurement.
{"formula": "Na2MnCl4", "space_group": "Pbam", "property": "relaxed structure and formation energy", "method": {"name": "r²SCAN+U (U = 1.7 eV on Mn)", "program": "dft", "known_error": "On oxides and halides with a U in our tests, it missed measured formation enthalpies by 0.03 eV per atom and volumes by 1% on average. Its competing phases and elements may have used any of our builds. Put on one zero, their energies agreed within 0.13 meV per atom in nine of ten, but about one magnetic run in fifty ended in another state."}, "notes": ["A learned potential took the relaxation's first steps, and DFT finished it. No distortion of lower symmetry was looked for, except any that an order of spins or orbitals brings, so the crystal may be unstable against one.", "The hull is built from a list of measured and predicted phases of these elements, in the same method. Most of those were relaxed by a learned potential and then loosely by DFT, which in a few left the potential's cell as it was.", "The energies of the metals with a U, and of O₂, F₂ and Cl₂, each have a shift that is fitted to measured formation enthalpies.", "A label such as Cl1 counts that element's sites, in the structure's order.", "The formation energy is relative to bcc Na, Mn's fitted energy and Cl₂'s fitted energy.", "A real form can lie above another if it is made at high pressure or temperature. DFT can also misrank two forms, as r²SCAN puts rutile above anatase, and hcp Co above bcc.", "In our tests on five chlorides and bromides, the gap in r²SCAN with a U was up to 1.5 eV too narrow.", "r²SCAN+U can choose the wrong magnetic order, or give one to a crystal that really has none."], "caution": "Some of these results are doubtful; see the notes after them.", "values": {"formation_energy_eV_per_atom": -1.893, "energy_above_hull_meV_per_atom": 8, "band_gap_eV": 4.41, "gap_is_direct": false, "least_direct_gap_eV": 4.45, "density_g_per_cm3": 2.55, "volume_Å3_per_atom": 22.61, "magnetic_order": "antiferromagnetic", "kind_of_order_is_decided_in_this_method": false, "net_moment_μB_per_formula_unit": 0.0, "dimensions_of_bonding": 3, "is_polar": false, "nearest_neighbours_Å": {"Mn–Cl": 2.5, "Na–Cl": 2.79}, "neighbours": {"Na": "7 Cl (6 at 2.79 to 2.93 and 1 at 3.44 Å)", "Mn": "6 Cl (2 at 2.50 and 4 at 2.60 Å) [MnCl₆ octahedron, angles 84 to 96°]", "Cl1": "2 Mn at 2.60 Å (96° apart) and 3 Na (1 at 2.89, 1 at 2.93 and 1 at 3.44 Å)", "Cl2": "1 Mn at 2.50 Å and 4 Na (2 at 2.79 and 2 at 2.80 Å)"}, "shortest_distances_of_other_pairs_Å": {"Na–Na": 3.83, "Mn–Mn": 3.84}, "lowest_mixture_of_other_formulas": [{"formula": "Na6MnCl8", "space_group": "Fm-3m", "share_of_atoms": 0.536, "formation_energy_eV_per_atom": -2.003, "structure_is_from": "the Materials Project"}, {"formula": "Na2Mn3Cl8", "space_group": "R-3m", "share_of_atoms": 0.464, "formation_energy_eV_per_atom": -1.778, "structure_is_from": "the Materials Project"}], "energy_above_that_mixture_meV_per_atom": 6}, "measured": ["Measured at an unlisted temperature: a = 6.930 Å, b = 11.860 Å and c = 3.860 Å (Goodyear et al., Acta Crystallographica B 27, 1672, 1971; COD 2106200). The relaxed volume is 0.2% smaller. In the measured cell, the relaxed fractional coordinates put every atom within 0.04 Å of its measured place.", "Measured: density 2.54 g/cm³ (Sr2PbO4 type, single crystal, X-ray density).", "Measured: density 2.53 g/cm³ (Sr2PbO4 type, single crystal, flotation in toluene).", "Measured: volume 22.66 Å³/atom (diffraction)."], "structure": {"cell": {"a": 6.918, "b": 11.899, "c": 3.845}, "sites": [["Na", "4g", 0.086, 0.319, 0], ["Mn", "2b", 0, 0, 0.5], ["Cl", "4g", 0.2405, 0.044, 0], ["Cl", "4h", 0.1223, 0.8018, 0.5]], "relaxed_in": "r²SCAN+U (U = 1.7 eV on Mn)", "before_relaxation": {"source": "a measured one from the Crystallography Open Database", "space_group": "Pbam", "cell": {"a": 6.93, "b": 11.86, "c": 3.86}, "sites": [["Na", "4g", 0.0814, 0.3182, 0], ["Mn", "2b", 0, 0, 0.5], ["Cl", "4g", 0.2399, 0.0449, 0], ["Cl", "4h", 0.1215, 0.8048, 0.5]]}}, "notes_on_the_results": {"notes": ["Through its 7 Cl, Na shares faces with 2 Na, edges with 3 Na and 4 Mn, and corners with 6 Na and 2 Mn. Through its 6 Cl, Mn shares edges with 8 Na and 2 Mn, and corners with 4 Na.", "The crystal lies 8 meV per atom above another structure of this formula, one from Alexandria in space group Cmmm. That structure has a formation energy of −1.901 eV per atom and 24.3 Å³ per atom, and is listed with 7 atoms in its primitive cell. On its own mesh of k-points, that structure's gap is 4.4 eV in r²SCAN+U (a full calculation may find another magnetic order, and a gap that differs by about 1 eV).", "The relaxed crystal is itself among the listed phases, one from the Materials Project, and the Materials Project or the COD lists a sample in its space group.", "The magnetic order is undecided, since the lowest states are too close to rank with confidence.", "The gap depends on the order: in r²SCAN+U and on the same k-points, another state, with a net moment of 5.0 μB per formula unit, has a gap that is 0.11 eV narrower.", "Occupations of the d shells' natural orbitals, out of 1 for each spin, with U = 1.7 eV on Mn: Mn, majority 1.00 × 4, 0.99 and minority 0.10, 0.08, 0.02 × 3.", "The band gap is indirect, from a point near k = (0.5, 0.5, 0.25) to Γ. The least direct gap lies at the zone-boundary point k = (0.5, 0, 0). Here k is in the reciprocal axes of the conventional cell."]}, "run_times": {"relaxation_and_ground_state": ["r²SCAN+U single point, 13 runs (spin-polarised): from 12 s (14 atoms, 30 k-points, light settings) to 32 s (28 atoms, 16 k-points, light settings) on 4 vCPUs (AMD EPYC), summing to 4.3 min.", "r²SCAN+U single point, 2 runs (14 atoms, 120 k-points, spin-polarised): 13 s each on 16 vCPUs (AMD EPYC).", "r²SCAN+U relaxation (14 atoms, 30 k-points, spin-polarised, 4 steps): 9 s on 16 vCPUs (AMD EPYC).", "r²SCAN+U single point with band energies, 2 runs (14 atoms, 120 k-points, spin-polarised): 13 s (bands at 31 k-points) and 21 s (bands at 87 k-points) on 16 vCPUs (AMD EPYC).", "Together these used 36 vCPU-minutes."]}}